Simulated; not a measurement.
{"series": "Substitutes for Te, and its vacancy, at the Frank partial of interstitial type (Cd core) in CdTe", "what_changes": "the defect", "about": "These values are gathered from the members' own records, and the series may have further members that aren't given here. A pair of members is compared in the methods that have both. The methods disagree on it if two put it in opposite orders, each by more than any stated margin, and it's otherwise too close to tell if one is within that margin. Signs are counted likewise. A percentage is null where the mean size is within the margin. Agreement between methods doesn't show that they're right.", "quantities": [{"quantity": "the binding energy at the best place found, with the Fermi level at mid-gap unless a note says otherwise, in eV (positive for attraction)", "methods_and_checks": ["Plane-wave PAW DFT, on periodic arrays of dislocations 1 to 4 nm apart. r²SCAN relaxed the structures, and the other methods are single points. This kind of calculation missed its small check against measurements. In Si, r²SCAN binds neutral O 44% and neutral B 90% more strongly than measured, and neutral Au 53% more weakly, though measurements average over sites. A weaker check of sites, mostly against images of nitride alloys, passed with 9 of 10: in eight cases in GaN, AlN and diamond (four from one experiment) r²SCAN puts the solute on the observed side of the core, as its size alone would, and in GaN it picks the dislocation that gathers more Al, but not the one that gathers more Mg. Binding energies in other hosts, and the charge levels, are unchecked."], "members": [{"member": "vacancy", "note": "Its charge is +2 at the core and +2 in the perfect crystal. Its Fermi level is 65% of the way up the gap. Its record lists doubts.", "r²SCAN": 1.36, "HSE06": 1.14, "dielectric-dependent r²SCAN hybrid": 1.15}, {"member": "N", "note": "Its charge is +1 at the core and −1 in the perfect crystal. Its Fermi level is 65% of the way up the gap. Its record lists doubts.", "r²SCAN": 0.81, "HSE06": 1.01, "dielectric-dependent r²SCAN hybrid": 0.77}, {"member": "O", "note": "Its Fermi level is 65% of the way up the gap.", "r²SCAN": 0.96, "HSE06": 1.0, "dielectric-dependent r²SCAN hybrid": 1.02}, {"member": "F", "note": "Its charge is +1 at the core and +1 in the perfect crystal. Its Fermi level is 65% of the way up the gap. Its record lists doubts.", "r²SCAN": 0.98, "HSE06": 0.85, "dielectric-dependent r²SCAN hybrid": 0.9}, {"member": "P", "note": "Its charge is +1 at the core and −1 in the perfect crystal. Its Fermi level is 65% of the way up the gap. Its record lists doubts.", "r²SCAN": 0.3, "HSE06": 0.48, "dielectric-dependent r²SCAN hybrid": 0.23}, {"member": "S", "note": "Its Fermi level is 65% of the way up the gap.", "r²SCAN": 0.37, "HSE06": 0.37, "dielectric-dependent r²SCAN hybrid": 0.38}, {"member": "Cl", "note": "Its charge is +1 at the core and +1 in the perfect crystal. Its Fermi level is 65% of the way up the gap. Its record lists doubts.", "r²SCAN": 0.71, "HSE06": 0.68, "dielectric-dependent r²SCAN hybrid": 0.71}, {"member": "As", "note": "Its charge is +1 at the core and −1 in the perfect crystal. Its Fermi level is 65% of the way up the gap. Its record lists doubts.", "r²SCAN": 0.46, "HSE06": 0.58, "dielectric-dependent r²SCAN hybrid": 0.32}, {"member": "Se", "note": "Its Fermi level is 65% of the way up the gap.", "r²SCAN": 0.22, "HSE06": 0.21, "dielectric-dependent r²SCAN hybrid": 0.23}, {"member": "Sb", "note": "Its charge is +1 at the core and −1 in the perfect crystal. Its Fermi level is 65% of the way up the gap. Its record lists doubts.", "r²SCAN": 0.9, "HSE06": 1.07, "dielectric-dependent r²SCAN hybrid": 0.81}], "agreement": {"margin": 0.03, "all methods": {"on_each_member's_sign": {"agree": 10, "disagree": 0}, "on_each_pair's_order": {"agree": 37, "disagree": 5, "too_close_to_tell": 3}}, "HSE06 against r²SCAN": {"on_each_member's_sign": {"agree": 10, "disagree": 0}, "on_each_pair's_order": {"agree": 39, "disagree": 4, "too_close_to_tell": 2}, "mean_difference": 0.032, "mean_absolute_difference_as_percent_of_the_mean_size": 15.6, "mean_absolute_difference_in_changes_between_members_as_percent_of_their_mean_size": 38.1}, "dielectric-dependent r²SCAN hybrid against r²SCAN": {"on_each_member's_sign": {"agree": 10, "disagree": 0}, "on_each_pair's_order": {"agree": 42, "disagree": 1, "too_close_to_tell": 2}, "mean_difference": -0.055, "mean_absolute_difference_as_percent_of_the_mean_size": 10.0, "mean_absolute_difference_in_changes_between_members_as_percent_of_their_mean_size": 21.9}}}]}